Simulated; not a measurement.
{"formula": "MgHg4S5", "space_group": "I-4m2", "property": "vacancy", "of": {"defect": "Mg vacancy", "charge": 0}, "method": {"name": "r²SCAN+rVV10 supercell, relaxed in a fixed cell", "program": "dft", "known_error": "In 25 pure metals the vacancy's energy was 0.3 eV from the measured one on average and up to 1.1 eV off, and five vacancies other than O's in compounds with a gap were 0.2 to 1.1 eV too low; no alloy or metallic compound was checked, and of magnetic compounds only two oxides, whose O vacancies were 0.3 and 0.9 eV too high."}, "notes": ["It is in a supercell of 90 atoms that repeats every 12.4 Å.", "In the compound the chemical potential of Mg is at most its element's, and wherever it is lower, the vacancy costs less by as much.", "Only the neutral defect was calculated, though in a crystal with a gap a charged one may cost less.", "The values leave out spin–orbit coupling."], "caution": "Some of these results are doubtful; see the notes after them.", "values": {"formation_energy_with_its_atom_put_in_its_element_eV": 5.27, "element_as": "hcp Mg (space group P6_3/mmc)", "change_of_net_moment_muB": 0.0}, "structure": {"cell": {"a": 4.144, "c": 29.047}, "sites": [["Mg", "2a", 0, 0, 0], ["Hg", "4e", 0, 0, 0.1988], ["Hg", "4e", 0, 0, 0.4037], ["S", "2c", 0, 0.5, 0.25], ["S", "4f", 0, 0.5, 0.0448], ["S", "4f", 0, 0.5, 0.6476]], "relaxed_in": "r²SCAN+rVV10", "starting_structure": "a calculated one, made by putting other elements into a structure from the Materials Project or the Crystallography Open Database and relaxing it with the learned potential PET-OMat"}, "ground_state": {"method": "r²SCAN+rVV10", "program": "dft", "energy_above_hull_meV_per_atom": 50, "magnetic_order": "none"}, "notes_on_the_results": {"notes": ["With no atom moved, it would take 5.99 eV in a run without spin, and perhaps far less with spin.", "Relaxing moves the nearest atoms: 4 S by 0.06 to 0.63 Å inwards. The only distance that shortens by 0.4 Å or more, to under 3.6 Å, is S–S, from 3.92 to 2.10 Å. Further out, 2 Hg move by 0.6 Å.", "The crystal's gap in r²SCAN+rVV10 is 0.37 eV, and the vacancy leaves no level deep in it, and no free electrons or holes.", "A learned potential (PET-OMat) gave DFT its first guess. It also pushed the atoms around this vacancy to look for other minima, and the lowest that it reached in that way led DFT to the form that counts. Such a search can miss a still lower one. Two further starting structures for DFT had a new bond between two of the vacancy's anions. Those gave no clearly lower form. Also relaxed: the same site from its first guess, 0.17 eV higher (its largest move is Hg's 0.19 Å); the same site from a starting structure with bonded anions, 0.83 eV higher (its largest move is S's 1.04 Å and its shortest new contact is S–S at 2.09 Å).", "The remaining notes are on the crystal's structure and ground state.", "In r²SCAN+rVV10, a gap as narrow as this crystal's is often half the real one, or less."]}, "run_times": {"this_property": ["The learned potential PET-OMat, relaxations of a supercell with a vacancy (89 atoms, 1 defect position): 46 s on 16 vCPUs (AMD EPYC).", "r²SCAN+rVV10 relaxation in a fixed cell, 3 runs (89 atoms, 9 k-points): from 60 s (5 steps) to 1.9 min (6 steps) on 16 vCPUs (AMD EPYC), summing to 4.2 min.", "r²SCAN+rVV10 relaxation in a fixed cell, 2 runs (9 k-points): 7 s (90 atoms, 7 steps) and 8 s (89 atoms, 9 steps) on one H100 GPU.", "r²SCAN+rVV10 single point, 4 runs: from 10 s (10 atoms, 81 k-points) to 3.9 min (89 atoms, 9 k-points, spin-polarised) on 4 vCPUs, summing to 9.0 min.", "r²SCAN+rVV10 single point, 6 runs (89 atoms, 9 k-points, spin-polarised): 58 s to 3.2 min each on 16 vCPUs, summing to 8.5 min.", "r²SCAN+rVV10 single point (89 atoms, 3×3×3 k-mesh): 7 s on one H100 GPU.", "Together these used 4.2 vCPU-hours and 22 s of an H100.", "Its runs, timed or not, include those on the perfect crystal, but not any shared ones behind its element's energy."]}}